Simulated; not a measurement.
{"formula": "Nb3VTe8", "space_group": "R-3m", "property": "one free layer's structure and bands, and the energy to peel it off the crystal", "method": {"name": "r²SCAN+rVV10", "program": "dft", "known_error": "Layers with moments or a Hubbard U are all but untested against measurement, and in our tests of r²SCAN+rVV10 on others its exfoliation energies lay within the wide scatter of measurements for three crystals and 35% under the one measurement for a fourth, and of gapless layers only graphene has been compared, whose work function it put 0.3 eV too low."}, "notes": ["The layer's values leave out spin–orbit coupling.", "The free layer keeps the order of spins that it has within the crystal, and no other was tried.", "r²SCAN can give a metal moments that the real one lacks, so the layer's may be false, and so may the bands that it has with them.", "The shortest contact between the crystal's layers is Te–Te.", "The layer was relaxed with about 14 Å of vacuum between its images, keeping its symmetry, and wasn't tested for distortions or unstable vibrations. Its cell is converged to about 0.3% by its stress, with any steps made between relaxations in fixed cells.", "The space group and the ground state are the bulk crystal's, as are the sizes of the errors in the later notes, though their warnings about the method hold for the layer too.", "The remaining notes are on the crystal's structure and ground state.", "r²SCAN+rVV10 can give a metal moments that are too large, or that the real one lacks, and can choose the wrong order."], "caution": "Some of these results are doubtful; see the notes after them.", "structure": {"free_layer": {"layer_group_in_its_standard_setting": "p-3m1", "cell": {"a": 7.366, "b": 12.741, "gamma": 90.0}, "columns": ["element", "x", "y", "height_Å", "moment_within_its_sphere_μB"], "atoms": [["Nb", 0.0, 0.5, 0.0, 0.01], ["Nb", 0.25, 0.25, 0.0, 0.0], ["Nb", 0.25, 0.75, 0.0, 0.0], ["Nb", 0.5, 0.0, 0.0, -0.01], ["Nb", 0.75, 0.25, 0.0, 0.0], ["Nb", 0.75, 0.75, 0.0, 0.0], ["V", 0.0, 0.0, 0.0, -1.97], ["V", 0.5, 0.5, 0.0, 1.97], ["Te", 0.0, 0.6668, -1.825, 0.0], ["Te", 0.5, 0.1668, -1.825, 0.0], ["Te", 0.0, 0.164, -1.794, 0.02], ["Te", 0.5, 0.664, -1.794, -0.02], ["Te", 0.2456, 0.9183, -1.79, 0.04], ["Te", 0.2544, 0.4183, -1.79, -0.04], ["Te", 0.7456, 0.4183, -1.79, -0.04], ["Te", 0.7544, 0.9183, -1.79, 0.04], ["Te", 0.2456, 0.0817, 1.79, 0.04], ["Te", 0.2544, 0.5817, 1.79, -0.04], ["Te", 0.7456, 0.5817, 1.79, -0.04], ["Te", 0.7544, 0.0817, 1.79, 0.04], ["Te", 0.0, 0.836, 1.794, 0.02], ["Te", 0.5, 0.336, 1.794, -0.02], ["Te", 0.0, 0.3332, 1.825, 0.0], ["Te", 0.5, 0.8332, 1.825, 0.0]], "relaxed_in": "r²SCAN+rVV10"}, "bulk_crystal": {"cell": {"a": 7.361, "c": 21.163}, "sites": [["Nb", "9d", 0.5, 0, 0.5], ["V", "3b", 0, 0, 0.5], ["Te", "6c", 0, 0, 0.2527], ["Te", "18h", 0.1639, 0.8361, 0.5847]], "relaxed_in": "r²SCAN+rVV10", "starting_structure": "a calculated one from the Alexandria database"}}, "values": {"exfoliation_energy_meV_per_Å2": 22.2, "exfoliation_energy_meV_per_atom": 87, "exfoliation_energy_from_a_better_stacking_meV_per_Å2": 22.9, "layer_band_gap_eV": 0.0, "layer_states_at_fermi_level_per_eV_per_atom": 0.32, "layer_work_function_eV": 4.85, "layer_magnetic_order": "antiferromagnetic", "layer_thickness_between_outermost_nuclei_Å": 3.65, "layer_strain_when_freed_percent": 0.0, "layer_spacing_in_the_crystal_Å": 7.05, "shortest_contact_between_layers_Å": 4.02}, "ground_state": {"method": "r²SCAN+rVV10", "program": "dft", "energy_above_hull_meV_per_atom": 43, "magnetic_order": "antiferromagnetic"}, "notes_on_the_results": {"notes": ["By an estimate from runs of rigid layers, the crystal would gain 0.7 meV/Å² by sliding its layers to another stacking.", "The cell given is the layer's magnetic one, with 2 times the area of its chemical cell."]}, "run_times": {"this_property": ["r²SCAN+rVV10 single point, 11 runs (24 atoms, spin-polarised): from 2.1 min (40 k-points, cell with vacuum) to 9.1 min (400 k-points) on 16 vCPUs (Intel Xeon), summing to 68 min.", "r²SCAN+rVV10 relaxation in a fixed cell, 3 runs (24 atoms, 40 k-points, spin-polarised, cell with vacuum): from 2.2 min (5 steps) to 2.8 min (4 steps) on 16 vCPUs (Intel Xeon), summing to 7.7 min.", "r²SCAN+rVV10 single point with band energies (24 atoms, 40 k-points, bands at 76 k-points, spin-polarised, cell with vacuum): 6.1 min on 16 vCPUs (Intel Xeon).", "Together these used 22 vCPU-hours."]}}